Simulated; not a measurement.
{"formula": "C2H6F3NOSi", "space_group": "P2_1/c", "property": "band gap", "method": {"name": "HSE06, without phonons or spin–orbit coupling, but for the values that name the coupling", "program": "dft", "known_error": "In our tests on crystals of molecules or rare-gas atoms, HSE06's gap was 2 to 4.6 eV narrower than our G₀W₀'s and 3.8 narrower than one measured band gap, though 0.3 above one edge of absorption."}, "notes": ["HSE06's band edges were sought on its k-mesh, at points where the ground state's bands lie at or near their edges, and where its own levels pointed to a narrower gap. So a place that symmetry doesn't fix is usually taken from those bands, and is only rough.", "Coordinates of k are in the reciprocal axes of the conventional cell."], "structure": {"cell": {"a": 5.676, "b": 9.552, "c": 10.354, "beta": 107.68}, "sites": [["N", "4e", 0.1753, 0.1389, 0.2731], ["H", "4e", 0.0302, 0.5392, 0.1164], ["H", "4e", 0.0161, 0.1939, 0.0693], ["H", "4e", 0.0069, 0.0135, 0.1101], ["H", "4e", 0.1975, 0.6328, 0.3465], ["H", "4e", 0.1974, 0.5649, 0.8417], ["H", "4e", 0.2913, 0.0634, 0.4715], ["Si", "4e", 0.4297, 0.2191, 0.8079], ["C", "4e", -0.0133, 0.12, 0.1428], ["C", "4e", 0.1567, 0.0379, 0.3749], ["O", "4e", 0.1507, 0.2161, 0.8252], ["F", "4e", 0.359, 0.6866, 0.0955], ["F", "4e", 0.4529, 0.2177, 0.6586], ["F", "4e", 0.4679, 0.5661, 0.6421]], "relaxed_in": "r²SCAN+rVV10", "starting_structure": "a measured one from the Crystallography Open Database"}, "values": {"band_gap_eV": 7.55, "gap_type": "indirect", "valence_top_at": "near k = (0.29, 0.02, −0.24)", "conduction_bottom_at": "Γ", "least_direct_gap_eV": 7.58, "least_direct_gap_at": "Γ", "band_gap_with_spin_orbit_eV": 7.55}, "ground_state": {"method": "r²SCAN+rVV10", "program": "dft", "energy_above_hull_meV_per_atom": 318, "band_gap_eV": 6.22, "magnetic_order": "none"}, "notes_on_the_results": {"notes": ["Spin–orbit coupling doesn't change the gap in r²SCAN on this structure, and so is taken not to change HSE06's.", "The remaining notes are on the crystal's structure and ground state.", "Its volume ends 9% smaller than in the measured structure from which it began. The calculation leaves out thermal and zero-point expansion."]}, "run_times": {"this_property": ["HSE06 single point with band energies (56 atoms, 12 k-points, bands at 7 k-points): 47 s on 16 vCPUs (Intel Xeon).", "r²SCAN single point, 2 runs (56 atoms): 8 s (20 k-points) and 18 s (72 k-points) on 16 vCPUs (Intel Xeon).", "r²SCAN single point with band energies, 2 runs (56 atoms, 20 k-points): 14 s (bands at 22 k-points) and 28 s (bands at 59 k-points) on 16 vCPUs (Intel Xeon).", "r²SCAN+SOC single point with band energies (56 atoms, 20 k-points, with a search for the band edges over many further k-points): 33 s on 16 vCPUs (Intel Xeon).", "Together these used 39 vCPU-minutes.", "Of these, the runs added for a study of the band edges with spin–orbit coupling (methods run: r²SCAN, r²SCAN+SOC) used 27 vCPU-minutes.", "A calculation may also rest on runs that weren't added for it."]}}